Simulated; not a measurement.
{"formula": "K2HgNpS4", "space_group": "P2/m", "property": "magnetic ground state among collinear orders", "method": {"name": "r²SCAN+rVV10", "program": "dft", "known_error": "On compounds of Ce, Yb and the actinides in our tests, it told rightly whether a magnet has a net moment or is an antiferromagnet in 29 of 41, and gave moments to 30 of 43 that have no magnetic order."}, "notes": ["The moments are spins alone, and a site's is that within a sphere whose radius is about 0.4 of its atom's shortest bond.", "A label such as S1 counts that element's sites, in the structure's order.", "The values with spin–orbit coupling rest on a further run, with no atom moved and the spins started along c. All the others leave it out. A small change in an actinide's spin doesn't show that the coupling matters little.", "A partly filled 5f shell has several states in r²SCAN, and a calculation can end in one that is up to 0.1 eV per atom above the lowest, with another gap and another ranking of the magnetic orders.", "The moments on neptunium are the spins alone, without the orbital moment, which opposes the spin and is usually as large or larger. The real moments on neptunium, and their order, may be quite different, or they may vanish.", "r²SCAN puts the filled 5f levels of neptunium too high and the empty ones too low, so the real gap may be much wider than r²SCAN's."], "caution": "Some of these results are doubtful; see the notes after them.", "values": {"magnetic_order": "ferromagnetic", "kind_of_order_is_decided_in_this_method": false, "net_moment_μB_per_formula_unit": 3.0, "magnetisation_T": 0.17, "site_moments_μB": {"Np": 2.96, "S1": -0.04, "S2": -0.05}, "with_spin_orbit": {"sizes_of_spin_moments_μB": {"Np": 2.8}, "net_spin_moment_μB_per_formula_unit": 2.87}, "without_it_on_the_same_k_points": {"sizes_of_spin_moments_μB": {"Np": 2.96}, "net_spin_moment_μB_per_formula_unit": 3.0}, "list_of_orders": [{"order": "spins opposed in none of the Np–Np pairs at 4.02 Å, half at 7.04 Å and all at 7.72 Å", "energy_meV_per_magnetic_atom": -0.6}, {"order": "spins opposed in none of the Np–Np pairs at 4.02 Å, none at 7.04 Å and all at 7.72 Å", "energy_meV_per_magnetic_atom": -0.1}, {"order": "parallel spins", "energy_meV_per_magnetic_atom": 0}, {"order": "spins opposed in none of the Np–Np pairs at 4.02 Å, all at 7.04 Å and all at 7.72 Å", "energy_meV_per_magnetic_atom": 0.0}, {"order": "spins opposed in all of the Np–Np pairs at 4.02 Å, none at 7.04 Å and all at 7.72 Å", "energy_meV_per_magnetic_atom": 4.9}]}, "structure": {"cell": {"a": 7.036, "b": 4.02, "c": 7.715, "beta": 110.08}, "sites": [["K", "1a", 0, 0, 0], ["K", "1e", 0.5, 0.5, 0], ["Hg", "1f", 0, 0.5, 0.5], ["Np", "1g", 0.5, 0, 0.5], ["S", "2m", 0.2379, 0, 0.6923], ["S", "2n", 0.2872, 0.5, 0.2836]], "relaxed_in": "r²SCAN+rVV10", "starting_structure": "a calculated one from the Alexandria database"}, "ground_state": {"method": "r²SCAN+rVV10", "program": "dft", "energy_above_hull_meV_per_atom": 55}, "notes_on_the_results": {"notes": ["By their coarse meshes of k-points, the list's energies can be several meV off.", "The magnetic order is undecided, since the lowest states are too close to rank with confidence. One of them has opposed spins and no net moment, and the values are for another.", "No state is clearly lower than this one, of those found from 13 collinear starts. The list's distances and energies, per Np, are from rougher runs with fewer k-points, on the structure relaxed from parallel spins. With the full k-points, and relaxed only where that promised a gain, the best other state (spins opposed in none of the pairs at 4.02 Å, none at 7.04 Å and all at 7.72 Å) lies 0.1 meV per Np lower. That is so slight that parallel spins are shown by convention. In the rougher runs, an opposed order at 0.0 meV per Np has a gap in r²SCAN+rVV10 that is 0.14 eV wider than parallel spins'. The list leaves out further states, from +0.5 up."]}}